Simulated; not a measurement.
{"material": "amorphous Si₂N₂O", "defect": "interstitial Li", "method": "These results are calculated by density functional theory, in the hybrid HSE06 unless a key names another functional. The film is modelled by 6 periodic cells, with no surface, which were chosen from 32 for a low energy, a wide gap and few dangling bonds. First the learned potential PET-MAD-S 1.6 quenched 1 from the melt at about 60 K/ps, with springs to keep hot anions from pairing; learned NEP potentials quenched 5 from the melt at about 4 K/ps and a chosen density, with springs against gas molecules, and the learned PET-MAD-S 1.6 annealed those. r²SCAN then aged each by keeping whichever of over 100 local disturbances lowered it, and r²SCAN+rVV10 relaxed it to zero stress. Plain r²SCAN then relaxed its atoms once more. Each site is a random hollow of a cell. The film only relaxes about the defect, and isn't melted or annealed with it, so an impurity that was there during growth may be bonded otherwise. The search can move the defect by a bond or more, and to another place at each charge. Our plane-wave PAW DFT code relaxed each charge at fixed volume and spin, first in r²SCAN (500 eV) from distorted starts and from the neighbouring charges' structures, and then in HSE06 (450 eV) from the best of those, at the k-point (¼, ¼, ¼), with Γ too for the band edges. Spin–orbit coupling and zero-point motion are left out. Charged cells have Kumagai and Oba's correction, and vertical levels that of Gake et al., both in our own code, with the film's dielectric constants from perturbation theory in r²SCAN, at Γ in one to three of its cells.", "known_error": "In our tests, mostly on vacancies, H and main-group guests in oxides and nitrides, a site's thermodynamic level in HSE06 moved by 0.05 eV in VASP at the same structures (root mean square), by 0.2 in a cell four times as large, and by 0.2 with 60% more starts, which moved a mean of six sites by 0.1. Most hardly moved, and a few by 1 eV or more. Those starts moved HSE06's vertical levels by 0.4 eV, and formation energies in both HSE06 and r²SCAN by 0.2, apart from two sites in Si₃N₄. Where we compared them, HSE06's gaps of such cells lay from about 1.5 eV under measured ones (SiO₂ and AlN) to about 1 over (Nb₂O₅), so whether a level near an edge is in a real film's gap isn't settled.", "check_against_measurements": "We found no measured level of an identified defect in an amorphous nitride. In HSE06, eleven vertical levels in amorphous oxides were 0.9 eV from measured absorption, photoemission and detrapping energies (root mean square), which misses our bar of 0.6, though an absorption also has the attraction that these leave out. The error in a change was 1.2 eV, against 2.1 for predicting none. HSE06's thermodynamic levels in two silicate glasses failed against redox potentials in melts: under 80% of pairs were in order, and changes were worse than predicting none. A melt compensates each charge and these cells don't, and the errors follow the defect's charge, by about 1 eV for each unit.", "definitions": "A level is the Fermi level at which two relaxed charges are equal in energy, whatever barrier lies between them. A vertical level keeps the atoms of its first charge, and has no attraction between electron and hole. Each method's edges are its own highest filled and lowest empty levels of the same cell with nothing added. They can be tail states, and they and the film's own traps can lie on the miscoordinated atoms that a fast quench leaves. U is the level at which a charge gains an electron less that at which it loses one. It is given only at sites where every carrier is on or beside the defect, and the spin on the Li changes in both steps with no bond between anions made or broken, so its mean needn't be the difference of the mean levels. A carrier counts as spread if under about half of it lies in a sphere of 15 atoms' volume. So small a cell can't hold a shallow, hydrogen-like state. A state with no unpaired electron is spin-restricted. Each method has its own state of each charge, which is the lowest that it found, except that one with a spread carrier has to be 0.7 eV lower to count, and one with a carrier trapped elsewhere 0.5 eV. Charges that weren't tried can be lower, as the film itself can trap further carriers. A bond is any contact within 0.45 Å of the covalent radii's sum that no third atom bridges at over 80°. Formation energies have the Fermi level at the method's own valence edge, and exchange atoms with bcc Li. They leave out what the glass itself gained, where undoing the defect shows a gain. If the Li held all the change, its formal valence would be the charge. An atom's spin or share is that in its Voronoi cell.", "charges_tried": ["+1", "0"], "site": "6 of 6", "place_angstrom": [9.14, 1.45, 7.54], "the_host_cells_atoms_by_number_of_bonds_in_r2scan": {"N": {"3": 44}, "O": {"2": 20, "3": 2}, "Si": {"4": 42, "5": 2}}, "structure_before_relaxing_made_from_the_r2scan_host": {"lattice_angstrom": [[10.602, 0.083, -0.054], [0.084, 11.062, -0.032], [-0.054, -0.032, 10.816]], "positions_angstrom": {"N1": [1.18, 4.73, 6.43], "N2": [1.58, 5.72, 3.87], "N3": [7.95, 3.45, 2.6], "N4": [6.39, 2.63, 0.89], "N5": [0.71, 10.54, 4.69], "N6": [7.68, 6.04, 6.36], "N7": [5.09, 1.87, 3.32], "N8": [0.5, 0.35, 10.41], "N9": [1.75, 10.67, 7.6], "N10": [3.73, 3.99, 5.15], "N11": [10.57, 3.55, 3.62], "N12": [10.17, 7.51, 6.52], "N13": [0.47, 1.92, 6.33], "N14": [1.13, 6.64, 10.46], "N15": [5.77, 1.3, 9.47], "N16": [9.42, 2.08, 1.14], "N17": [5.32, 9.5, 9.59], "N18": [10.58, 5.58, 1.64], "N19": [3.13, 9.51, 5.32], "N20": [6.38, 7.42, 2.72], "N21": [7.07, 0.59, 7.64], "N22": [2.62, 10.17, 10.61], "N23": [6.09, 7.38, 8.45], "N24": [8.04, 8.15, 4.47], "N25": [5.72, 9.97, 3.44], "N26": [0.22, 8.9, 9.09], "N27": [7.38, 8.5, 0.16], "N28": [8.34, 10.9, 10.56], "N29": [8.08, 9.09, 7.98], "N30": [3.73, 8.57, 7.42], "N31": [8.54, 4.3, 10.58], "N32": [3.04, 10.73, 2.77], "N33": [9.77, 10.49, 6.89], "N34": [2.86, 6.34, 1.61], "N35": [1.71, 4.02, 0.22], "N36": [4.87, 0.29, 1.04], "N37": [4.46, 8.61, 1.33], "N38": [9.27, 6.07, 4.09], "N39": [8.59, 10.11, 2.65], "N40": [3.58, 7.42, 9.87], "N41": [3.68, 2.65, 10.72], "N42": [8.71, 1.93, 9.42], "N43": [9.44, 1.37, 3.97], "N44": [8.12, 6.32, 1.61], "O45": [0.46, 10.69, 2.09], "O46": [4.87, 2.58, 7.28], "O47": [5.35, 7.4, 5.78], "O48": [2.03, 2.79, 8.4], "O49": [5.41, 4.29, 3.02], "O50": [7.57, 10.56, 5.29], "O51": [3.0, 5.02, 9.05], "O52": [4.33, 0.14, 7.2], "O53": [5.16, 5.25, 7.16], "O54": [7.67, 3.92, 7.96], "O55": [6.46, 3.69, 5.6], "O56": [5.51, 6.3, 0.45], "O57": [1.63, 7.01, 8.02], "O58": [2.65, 6.65, 5.86], "O59": [9.03, 3.58, 5.77], "O60": [1.61, 8.43, 3.27], "O61": [1.81, 1.58, 1.53], "O62": [2.93, 3.52, 2.62], "O63": [3.9, 7.56, 3.81], "O64": [10.26, 3.92, 8.35], "O65": [10.0, 8.79, 0.72], "O66": [9.3, 6.73, 10.06], "Si67": [0.99, 6.46, 6.71], "Si68": [0.83, 3.27, 7.41], "Si69": [1.46, 5.56, 0.87], "Si70": [4.6, 0.22, 2.77], "Si71": [0.49, 0.11, 6.39], "Si72": [4.19, 3.35, 3.59], "Si73": [10.58, 5.25, 3.33], "Si74": [7.97, 6.9, 3.22], "Si75": [5.02, 3.87, 6.34], "Si76": [5.09, 8.48, 2.91], "Si77": [1.33, 10.3, 9.33], "Si78": [4.08, 7.1, 0.64], "Si79": [2.56, 2.9, 1.18], "Si80": [10.09, 2.6, 5.0], "Si81": [8.82, 3.58, 9.04], "Si82": [7.42, 0.81, 9.34], "Si83": [8.55, 9.61, 0.88], "Si84": [2.66, 3.58, 9.68], "Si85": [7.76, 4.31, 6.38], "Si86": [2.15, 9.88, 3.95], "Si87": [10.47, 7.86, 10.28], "Si88": [4.6, 8.18, 8.77], "Si89": [8.03, 3.11, 0.84], "Si90": [3.24, 10.12, 6.94], "Si91": [9.8, 8.94, 7.67], "Si92": [5.43, 1.14, 7.81], "Si93": [4.38, 9.95, 0.17], "Si94": [2.38, 5.04, 5.22], "Si95": [8.05, 10.49, 6.83], "Si96": [1.72, 11.09, 1.07], "Si97": [9.41, 2.57, 2.75], "Si98": [3.81, 7.97, 5.78], "Si99": [6.9, 8.67, 9.28], "Si100": [6.31, 2.99, 2.57], "Si101": [2.34, 6.48, 9.31], "Si102": [8.84, 7.02, 5.48], "Si103": [10.1, 10.91, 3.35], "Si104": [6.14, 6.57, 6.96], "Si105": [2.43, 7.05, 3.11], "Si106": [5.16, 1.74, 0.12], "Si107": [7.42, 9.69, 3.92], "Si108": [9.22, 5.72, 0.52], "Si109": [6.75, 7.16, 1.07], "Si110": [9.57, 1.02, 10.62], "Li111": [9.14, 1.45, 7.54]}}, "gap_in_hse06_ev": 4.62, "gap_in_r2scan_ev": 3.67, "levels": [{"charges": "+1/0", "above_valence_edge_in_hse06_ev": 2.95, "below_conduction_edge_in_hse06_ev": 1.67, "above_valence_edge_in_r2scan_ev": 2.2, "notes_on_hse06": ["Here a carrier lies mainly on the film's atoms beyond the defect's first neighbours at charge 0, in a trap that the film has anyway or that the defect made."]}], "states_in_hse06": [{"charge": "+1", "unpaired_electrons": 0, "lowest_of_the_charges_tried_at_fermi_levels": "below 2.95 eV", "formation_energy_in_r2scan_ev": -2.7, "correction_included_in_hse06_ev": 0.27, "bonds_of_the_added_Li": "N at 1.96, N at 2.07, N at 2.16, N at 2.30 Å", "other_minima": [{"uncorrected_energy_over_this_in_hse06_ev": 0.29, "unpaired_electrons": 0}], "unpaired_electrons_tried_in_either_method": [0], "starts": {"HSE06": 2, "r²SCAN": 8}, "largest_force_ev_per_angstrom": 0.022, "relaxed_positions_of_atoms_that_moved_over_0.15_angstrom": {"N8": [0.27, 0.62, 9.76], "N22": [2.5, 10.23, 10.69], "N42": [8.5, 2.03, 9.52], "O61": [1.71, 1.52, 1.32], "O62": [2.87, 3.36, 2.65], "Si96": [1.99, 11.0, 1.42], "Li111": [9.84, 1.26, 8.14]}}, {"charge": "0", "unpaired_electrons": 1, "carriers": "some trapped elsewhere in the film", "lowest_of_the_charges_tried_at_fermi_levels": "above 2.95 eV", "formation_energy_in_r2scan_ev": -0.51, "bonds_of_the_added_Li": "N at 1.96, N at 2.10, N at 2.19, N at 2.26 Å", "atoms_with_most_spin": [{"atom": "Si67", "spin": 0.57, "from_the_added_atom_angstrom": 5.7, "bonds": "O at 1.59, N at 1.75, N at 1.87 Å"}, {"atom": "N12", "spin": 0.1, "from_the_added_atom_angstrom": 5.0, "bonds": "Si at 1.73, Si at 1.75, Si at 1.77 Å"}], "unpaired_electrons_tried_in_either_method": [1], "starts": {"HSE06": 2, "r²SCAN": 24}, "largest_force_ev_per_angstrom": 0.015, "relaxed_positions_of_atoms_that_moved_over_0.15_angstrom": {"N8": [0.26, 0.61, 9.76], "N12": [9.91, 7.55, 6.73], "N22": [2.49, 10.22, 10.69], "N29": [8.01, 9.22, 8.06], "N42": [8.49, 2.03, 9.56], "O47": [5.52, 7.51, 5.79], "O58": [3.13, 6.45, 5.83], "O61": [1.74, 1.51, 1.31], "O62": [2.89, 3.34, 2.64], "O64": [10.23, 3.72, 8.35], "Si67": [0.76, 6.52, 6.61], "Si96": [2.0, 11.0, 1.42], "Li111": [9.87, 1.32, 8.14]}}]}